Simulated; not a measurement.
{"material": "amorphous Zn₄₀In₂₈Sn₂₅Ga₇ oxide", "nominal_atomic_percent": {"Ga": 2.89, "In": 11.55, "O": 58.76, "Sn": 10.31, "Zn": 16.49}, "how_its_cells_were_made": "The learned potential PET-MAD-S 1.6 cooled 6 melts of about 97 atoms (starting temperature 3300 to 4100 K) at 73 to 91 K/ps, with its pressure corrected to DFT's, to 45% of their starting temperature, and then to 300 K in a few ps. VASP, in r²SCAN+rVV10 without spin, then relaxed each glass's atoms and volume at 0 K. Springs kept the hot anions from pairing. So fast a quench leaves more disorder than a real glass has, and the composition may really crystallise or unmix.", "cell": "Number 2 of 6. One cell's values scatter about the glass's.", "atoms_in_the_cell": {"Ga": 3, "In": 11, "O": 57, "Sn": 10, "Zn": 16}, "structure": {"method": "A learned potential's quench, last relaxed in r²SCAN+rVV10 by our DFT code.", "cubic_cell_side_angstrom": 10.72, "positions_angstrom": {"Ga": [[2.9, 0.33, 3.31], [0.94, 8.18, 3.33], [7.7, 4.51, 3.5]], "In": [[10.38, 3.44, 2.79], [3.28, 3.29, 1.76], [9.25, 9.24, 0.92], [8.9, 8.73, 7.18], [8.39, 1.51, 6.4], [8.52, 9.28, 4.19], [4.76, 4.52, 9.85], [5.58, 1.81, 4.82], [5.41, 6.41, 2.02], [5.59, 9.86, 7.3], [2.44, 5.68, 3.78]], "O": [[3.98, 5.04, 2.54], [8.26, 6.99, 8.43], [2.51, 1.44, 1.91], [10.15, 2.1, 5.65], [0.21, 2.95, 0.84], [8.24, 7.71, 5.48], [6.67, 2.62, 6.39], [10.14, 1.29, 2.96], [9.2, 4.47, 7.01], [7.69, 10.06, 2.34], [10.41, 8.91, 8.66], [6.14, 5.48, 6.5], [1.51, 6.51, 9.42], [4.57, 8.19, 2.88], [7.57, 0.46, 4.74], [4.08, 5.97, 8.33], [1.96, 9.72, 2.41], [2.28, 8.96, 10.29], [3.98, 7.02, 0.21], [9.33, 4.36, 4.34], [1.94, 7.09, 2.07], [1.66, 3.79, 3.24], [5.52, 8.64, 5.63], [10.58, 10.69, 0.02], [8.11, 2.04, 0.28], [3.54, 6.3, 5.41], [8.99, 1.84, 8.51], [7.8, 9.64, 10.22], [6.68, 5.97, 3.64], [9.72, 7.23, 0.25], [0.54, 3.42, 8.86], [3.84, 3.39, 8.07], [2.42, 9.06, 7.66], [10.7, 6.91, 7.0], [2.82, 4.26, 10.68], [8.7, 4.62, 1.86], [6.51, 3.87, 8.88], [2.04, 8.69, 4.75], [4.89, 2.61, 0.51], [10.02, 8.76, 2.79], [6.31, 5.0, 0.61], [4.71, 0.45, 3.51], [9.05, 4.95, 9.73], [6.95, 2.81, 3.14], [7.0, 7.54, 1.03], [4.8, 9.88, 0.79], [1.04, 0.7, 7.54], [4.54, 0.73, 6.53], [4.1, 3.39, 5.16], [10.15, 9.67, 5.62], [7.66, 10.41, 7.53], [2.06, 0.96, 4.83], [5.73, 0.81, 9.1], [0.53, 6.46, 4.23], [5.07, 8.6, 8.83], [2.58, 1.01, 9.76], [1.37, 4.22, 6.1]], "Sn": [[10.46, 5.35, 5.72], [10.32, 6.87, 9.04], [3.24, 8.62, 1.32], [3.26, 7.68, 8.95], [1.19, 10.3, 9.2], [7.59, 5.12, 7.83], [4.17, 4.84, 6.62], [7.67, 0.7, 9.48], [8.14, 5.97, 0.53], [9.71, 3.04, 10.02]], "Zn": [[1.01, 8.5, 6.36], [5.78, 9.86, 2.55], [6.45, 6.98, 5.3], [6.1, 8.7, 10.43], [0.39, 2.62, 7.17], [0.71, 1.03, 1.37], [2.1, 5.96, 0.46], [2.7, 0.35, 6.68], [8.17, 1.2, 2.97], [6.65, 3.05, 1.13], [2.29, 2.87, 9.33], [2.21, 2.9, 4.95], [0.12, 0.56, 4.76], [3.87, 8.23, 4.87], [4.31, 0.82, 10.58], [5.39, 2.25, 7.82]]}}, "density": {"method": "The volume that VASP's r²SCAN+rVV10 gave after the learned potential's quench.", "known_error": "It was 4% from the measured density (root mean square) in 45 oxide glasses and dense films.", "g_per_cm3": 6.22}, "thermal_conductivity": {"method": "Calculated by the harmonic theory of Allen and Feldman, in r²SCAN+rVV10 without spin, by our plane-wave PAW DFT code. That relaxed the cell's atoms again at its volume, to 0.003 eV/Å, and found its force constants by perturbation theory, at 500 eV and Γ. They were interpolated to 4×4×4 wavevectors, with the long-ranged forces of the Born charges. A mode's diffusivity sums its couplings to the others by the heat flux, and we gave that sum's delta function a Gaussian's standard deviation of 1 meV, which is four spacings of the lower half of the modes. The modes have Bose–Einstein statistics, and the structure is frozen at every temperature. Anharmonicity, the long free paths of sound waves, any electrons' heat and a film's interfaces are left out.", "known_error": "It usually reads low, and it failed its check on films. For about 55 bulk oxide glasses at room temperature, it gave a median 0.8 of the measured value, and 0.65 to 1.1 for eight in ten. About a quarter of those were measured as diffusivities, which we multiplied by our own heat capacities. For 19 oxide and nitride films the median was 0.8 too, but that range was 0.5 to 1.6, and it predicted the changes between one laboratory's films no better than assuming none. In–Zn and In–Ga–Zn oxides read 0.45 to 0.75, and no oxide of Hf or Zr could be checked. Other temperatures are nearly unchecked, and the cold values can be much lower still, as Si₃N₄'s was at 100 K.", "at_300_k_w_per_m_k": 0.737, "along_x_y_and_z_at_300_k_w_per_m_k": [0.727, 0.685, 0.8], "by_temperature_w_per_m_k": {"100 K": 0.442, "150 K": 0.562, "200 K": 0.643, "250 K": 0.698, "300 K": 0.737, "400 K": 0.784, "500 K": 0.809, "600 K": 0.824}}, "dielectric_response": {"method": "Perturbation theory in r²SCAN+rVV10 by our DFT code, on a shifted 2×2×2 mesh, with the ions' part from the harmonic modes at Γ. One soft mode can dominate that part in a cell.", "known_error": "These weren't themselves checked against measurements. In 356 oxide cells both constants were a median 2% above those of a method in VASP, whose static constant erred by about 25% against measured oxides. That one was 1.6 to 1.8 times too high for five of nine films with much La or Zr, and only 0.4 to 0.6 of the four highest measured constants, those of Nb₂O₅, SrTa₂O₆, LaLuO₃ and a bismuth borate.", "electronic_dielectric_constant": 4.33, "static_dielectric_constant": 13.5, "mean_born_charges_e": {"Ga": 2.94, "In": 3.22, "O": -2.07, "Sn": 3.94, "Zn": 2.15}}, "run_times": ["r²SCAN+rVV10 relaxation, perturbation theory with a field and Allen–Feldman sums in our DFT code (97 atoms): 683 s on 16 vCPUs (AMD EPYC)."]}